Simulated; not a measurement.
{"formula": "MgZn7O8", "space_group": "P3m1", "property": "vacancy", "of": {"defect": "Zn vacancy", "site": ["Zn", "1b", "1/3", "2/3", 0.4987], "charge": 0}, "method": {"name": "r²SCAN supercell, relaxed in a fixed cell", "program": "dft", "known_error": "In 25 pure metals the vacancy's energy was 0.3 eV from the measured one on average and up to 1.1 eV off, and five vacancies other than O's in compounds with a gap were 0.2 to 1.1 eV too low; no alloy or metallic compound was checked, and of magnetic compounds only two oxides, whose O vacancies were 0.3 and 0.9 eV too high."}, "notes": ["It is in a supercell of 96 atoms that repeats every 10.4 Å.", "In the compound the chemical potential of Zn is at most its element's, and wherever it is lower, the vacancy costs less by as much.", "Only the neutral defect was calculated, though in a crystal with a gap a charged one may cost less.", "An element's sites are numbered in the order in which the structure lists them.", "The remaining notes are on the crystal's structure and ground state.", "The gap of an oxide of Zn, Cd, In or tetravalent Sn in r²SCAN is often half the real one."], "caution": "Some of these results are doubtful; see the notes after them.", "values": {"formation_energy_with_its_atom_put_in_its_element_eV": 6.22, "the_same_with_no_atom_moved_eV": 6.71, "element_as": "hcp Zn (space group P6_3/mmc)", "change_of_net_moment_muB": 2.0}, "structure": {"cell": {"a": 6.478, "c": 5.199}, "sites": [["Mg", "1a", 0, 0, 0], ["Zn", "1b", "1/3", "2/3", 0.4987], ["Zn", "3d", 0.5007, 0.4993, 0.998], ["Zn", "3d", 0.8332, 0.1668, 0.5005], ["O", "1a", 0, 0, 0.3792], ["O", "1b", "1/3", "2/3", 0.8799], ["O", "3d", 0.5001, 0.4999, 0.3796], ["O", "3d", 0.8342, 0.1658, 0.8809]], "relaxed_in": "r²SCAN", "starting_structure": "a calculated one from the Materials Project"}, "ground_state": {"method": "r²SCAN", "program": "dft", "energy_above_hull_meV_per_atom": 12, "magnetic_order": "none"}, "notes_on_the_results": {"notes": ["Of the sites that DFT relaxed, the cheapest is Zn1.", "Relaxing moves the nearest atoms: 4 O by 0.19 Å outwards.", "The crystal's gap in r²SCAN is 1.54 eV, and the vacancy leaves 2.0 empty states about 0.1 eV above the valence band.", "Many real oxides, nitrides and halides trap a hole on one or two anions beside a cation's vacancy, and a functional without exact exchange tends to spread it. So such a vacancy's empty levels may lie much deeper in the gap, and nothing here shows that it is a shallow acceptor.", "A learned potential (PET-OMat) gave DFT its first guesses, and found no other low minimum by pushing the atoms around this vacancy. Ten further starting structures for DFT had a new bond between two of the vacancy's anions. Those gave no clearly lower form. Also relaxed: Zn3 from its first guess, 0.07 eV higher (its largest move is O's 0.21 Å); Zn2 from its first guess, 0.09 eV higher (its largest move is O's 0.21 Å); Zn3 from a starting structure with bonded anions, 1.32 eV higher (its largest move is O's 0.91 Å and its shortest new contact is O–O at 1.51 Å); Zn1 from a starting structure with bonded anions, 1.33 eV higher; Zn3 from a starting structure with bonded anions, 1.37 eV higher; Zn2 from a starting structure with bonded anions, 1.42 eV higher; Zn3 from a starting structure with bonded anions, 1.44 eV higher; Zn1 from a starting structure with bonded anions, 1.45 eV higher; Zn2 from a starting structure with bonded anions, 1.53 eV higher; Zn2 from a starting structure with bonded anions, 1.55 eV higher; Zn3 from a starting structure with bonded anions, 1.65 eV higher; Zn2 from a starting structure with bonded anions, 1.84 eV higher."]}, "run_times": {"this_property": ["The learned potential PET-OMat, relaxations of a supercell with a vacancy (95 atoms, 3 defect positions): 73 s on 16 vCPUs (AMD EPYC).", "r²SCAN relaxation in a fixed cell, 17 runs (2×2×2 k-mesh): from 30 s (95 atoms, 4 steps) to 2.1 min (95 atoms, spin-polarised, 4 steps) on 16 vCPUs (AMD EPYC), summing to 18 min.", "r²SCAN single point, 38 runs (95 atoms, spin-polarised): from 40 s (2×2×2 k-mesh) to 3.1 min (3×3×3 k-mesh) on 16 vCPUs (AMD EPYC), summing to 46 min.", "r²SCAN single point, 2 runs (16 atoms): 8 s (48 k-points) and 14 s (162 k-points) on 4 vCPUs (AMD EPYC).", "Together these used 18 vCPU-hours.", "Its runs, timed or not, include those on the perfect crystal, but not any shared ones behind its element's energy."]}}